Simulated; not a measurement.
{"formula": "ZnAs", "space_group": "Pbca", "property": "an insulator's band gap by Slater's half-occupation idea, a semilocal stand-in for GW", "method": {"name": "the DFT-1/2 method, starting from the crystal as relaxed in r²SCAN", "program": "VASP 6.6.1; Quantum ESPRESSO 7.5 for the free atoms' tabulated potentials", "run_in": "PBEsol-1/2", "in_general": "Ferreira, Marques and Teles's method (2008) adds to PBEsol the change in an atom's potential on losing half an electron, cut off to give the widest gap. It is self-consistent, without spin–orbit coupling. Against Tran and Blaha's measured gaps (2017), ours average 0.3 eV too wide for 32 semiconductors (at worst 1.0), and too narrow for five wide-gap oxides (0.5), seven wide-gap halides (1.0), and copper(I) oxide and halides (0.9). Quantum ESPRESSO's atomic code gives that change in the potential, and VASP the levels. Our own scripts trim the change, add it to the PAW data, choose the shells and radii, and find the band edges.", "caveats": ["Its base functional and its rule for d shells were kept here partly because the alternatives overshot measured gaps further, and this crystal may have been among those compared."]}, "caution": "Some of these results are doubtful; see the notes after them.", "values": {"band_gap_in_PBEsol-1/2_in_eV": 0.63, "excess_of_the_least_direct_gap_over_the_band_gap_in_PBEsol-1/2_in_eV": 0.35}, "structure": {"cell": {"a": 5.676, "b": 7.24, "c": 7.563}, "sites": [["Zn", "8c", 0.0361, 0.1149, 0.1333], ["As", "8c", 0.1367, 0.5738, 0.8991]], "relaxed_in": "r²SCAN", "starting_structure": "a measured one from the Crystallography Open Database"}, "notes_on_the_results": {"notes": ["Band gap in PBEsol-1/2, by VASP, on the structure that r²SCAN gave: 0.63 eV, indirect, from a point near k = (0.45, 0, 0) to a point near k = (0.27, 0.22, 0.12). At their nearest, the two edges' k-points lie 0.29 Å⁻¹ apart. The least direct gap is 0.98 eV, at a point near k = (0.31, 0.15, 0.06). Here k is in the reciprocal axes of the conventional cell.", "In plain PBEsol, the valence top's projection on the atoms' orbitals is 73% As p, 10% Zn p and 10% Zn d. A quarter of an electron was taken from As 4p, since its atoms are bonded to corrected atoms and share the hole with them.", "The radius was scanned on a coarser k-mesh, where plain PBEsol gives a gap of 0.20 eV. With As 4p's potential cut off at 1.76, 2.06 and 2.41 Å, the gap is 0.59, 0.62 and 0.50 eV, so 1.97 Å was taken, at the peak of a curve through those.", "With the correction, Zn 3d holds 12% of the top on that mesh, short of the quarter from which a shell is corrected. Correcting it too would give 0.78 eV there, in place of 0.63. That threshold is only a convention, and a like crystal may fall on its other side.", "With the correction, the projection is 74% As p and 12% Zn d at the valence top, and 30% Zn s, 28% As s, 19% As p and 12% Zn p at the conduction bottom. Only 58% of the bottom projects on the atoms' orbitals, so much of it lies outside their spheres, which those shares don't show.", "Band gap in r²SCAN itself, by our DFT code in the ground state: 0.62 eV, indirect, from a point near k = (0.45, 0, 0) to a point near k = (0.28, 0.24, 0.12)."]}, "run_times": {"this_calculation": ["VASP, PBEsol-1/2 ground state and band-edge search, with the coarser runs that choose the correction (16 atoms, 72 k-points): 14 min on 16 vCPUs (AMD EPYC)."]}}